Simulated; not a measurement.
{"formula": "CeSe2Br2", "space_group": "P-1", "property": "refractive index and optical absorption", "method": {"name": "r²SCAN+rVV10 by independent particles, moved to HSE06's gap, without excitons, local fields, phonons or spin–orbit coupling", "program": "dft", "known_error": "In our tests on 54 crystals with direct gaps over 1.2 eV, it missed the refractive index measured below the gap by 3% on average, while Abbe numbers were about a quarter too high, and absorption near the edge was often only half the measured."}, "notes": ["The onsets share the error of HSE06's gap. In our three tests on gaps that end in an empty f level, HSE06 without spin–orbit coupling lay 0 to 1.1 eV above the measured optical gap.", "Coordinates of k are in the reciprocal axes of the conventional cell.", "The remaining notes are on the crystal's structure and ground state.", "r²SCAN leaves the 4f electron of trivalent Ce at the Fermi level, which can make an insulator a metal. A partly filled 4f shell has several states in r²SCAN, and a calculation can end in one that is up to 0.1 eV per atom above the lowest."], "caution": "Some of these results are doubtful; see the notes after them.", "values": {"refractive_index_at_long_wavelengths": 2.46, "electronic_permittivity": 6.05, "refractive_index_at_589_nm": 2.58, "refractive_index_at_589_nm_by_polarisation": {"nearly perpendicular to the ac plane": 2.67, "at 56° from c": 2.52, "at 32° from a": 2.68}, "birefringence_at_long_wavelengths": 0.204, "birefringence_at_589_nm": 0.156, "abbe_number": null, "onset_of_direct_absorption_at_1_per_μm_eV": 1.63, "onset_above_band_gap_eV": 0.17, "onset_of_direct_absorption_at_10_per_μm_eV": 1.78, "direct_absorption_at_589_nm_per_μm": 15, "efficiency_of_an_ideal_solar_cell_0.5_μm_thick_by_direct_absorption_percent": 26.9}, "structure": {"cell": {"a": 7.153, "b": 7.531, "c": 7.468, "alpha": 65.73, "beta": 67.12, "gamma": 61.74}, "sites": [["Ce", "2i", 0.1468, 0.2022, 0.0023], ["Se", "2i", 0.0701, 0.5929, 0.6708], ["Se", "2i", 0.2473, 0.464, 0.1258], ["Br", "2i", 0.1872, 0.9798, 0.7454], ["Br", "2i", 0.4108, 0.8314, 0.2552]], "relaxed_in": "r²SCAN+rVV10", "starting_structure": "a calculated one from the Alexandria database"}, "ground_state": {"method": "r²SCAN+rVV10", "program": "dft", "energy_above_hull_meV_per_atom": 66, "magnetic_order": "none"}, "notes_on_the_results": {"notes": ["Every transition is moved up by 0.86 eV, which makes the least direct gap 1.51 eV, as in HSE06. The band gap in HSE06 is 1.47 eV, and without phonons nothing is absorbed between the two.", "The transition across r²SCAN+rVV10's least direct gap, at the zone-boundary point k = (0.5, 0.5, 0), is forbidden or nearly so: its Kane energy 2|p|²/m is under 0.01 eV. No transition at that point up to 3.0 eV higher has a mean Kane energy of 1 eV.", "Some polarisation reaches 1 per μm at 1.61 eV, and at 1.69 eV all of them do, a spread of 0.08 eV. The first polarisation lies at 18° from b and the last at 50° from a, 81° apart.", "Up to 9 eV, the mean ε₂, smoothed by 0.1 eV, has 5 peaks, of which the lowest in energy and the most prominent are 4.7 at 1.9 eV, 3.9 at 3.6 eV, 7.1 at 6.3 eV and 6.0 at 8.4 eV.", "Light of 589 nm lies above the direct gap, so the index there is the real part of a complex one, which we haven't tested and which can change fast with the wavelength. The mean index doesn't rise from 656 nm to 486, where it is 2.87 and 2.31, so it has no Abbe number.", "Sunlight (AM1.5G) offers 30.2 mA/cm² above the band gap of 1.47 eV, of which a film 500 nm thick on a mirror, with no reflection at its front, absorbs 25.1. With only the radiative loss of a perfect absorber with that gap, a film's efficiency would be 26.9%. That is as uncertain as the absorption near the edge.", "The shift exceeds the gap that it corrects, so the strength of the absorption near the edge is uncertain. Local fields would lower the index and the absorption most for light polarised perpendicular to its layers. In our tests on four layered semiconductors, that index less the one within the layers was 0.2 to 0.6 too high, so a large birefringence may be half the real one, and a small one many times too small or of the wrong sign. r²SCAN+rVV10 misplaces the f levels of Ce, so the transitions from or to them are unreliable.", "Spin–orbit coupling, which is left out, narrows the band gap by 0.08 eV, and may move the onsets by as much.", "The remaining notes are on the crystal's structure and ground state.", "At its size, the gap in r²SCAN+rVV10 is typically 20 to 40% too narrow, by our tests, and can be under half the real one.", "Its Ce comes out tetravalent, with no moment, which is doubtful in a compound without N, O, F or Cl: in our tests Ce was trivalent in all 30 such compounds that had a gap and a measured structure, though most of their formulas ask for that. So the real crystal, if it exists, may have moments on Ce, and then a narrower gap or none, whatever the method's usual error."]}, "run_times": {"this_property": ["HSE06 single point with band energies (10 atoms, 60 k-points, bands at 7 k-points): 3.8 min on 32 vCPUs (Intel Xeon).", "r²SCAN+rVV10 single point with independent-particle optics (10 atoms, 120 k-points, 60-point k-mesh for the optics, 137 bands, k·p interpolation between the k-points): 50 s on 16 vCPUs (Intel Xeon).", "r²SCAN+rVV10 single point with independent-particle optics (10 atoms, 120 k-points, 1 k-point for the optics, 41 empty bands): 36 s on 16 vCPUs (Intel Xeon).", "Together these used 2.4 vCPU-hours."]}}